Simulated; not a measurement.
{"formula": "NiSnF6", "space_group": "C2/m", "property": "electric field gradients and quadrupole couplings", "method": {"name": "r²SCAN+U (U = 2.4 eV on Ni)", "program": "our DFT code", "known_error": "In our tests on 74 crystals, none a known magnet or with a U, 83 quadrupole couplings lay typically 10% from the measured ones, but small ones can be far off, and in four salts with nearly degenerate d orbitals Fe's Mössbauer splittings were mostly 1.6 to 3 times too large."}, "notes": ["The gradients are for atoms at rest. Vzz is the tensor's principal value of largest size. A coupling is the size of eQVzz/h, for the isotope's tabulated quadrupole moment Q (Stone, IAEA, INDC(NDS)-0833, 2021). A site's number counts its element's sites in the structure's order.", "Spin–orbit coupling is left out, which can move the gradients at and beside Sn. In our tests it moved some heavy elements' by next to nothing, and Bi's in Bi₂Se₃ by over half.", "The gradient at Ni is less sure than the known error says. In our repeats of gradients over 0.3 × 10²¹ V/m² that passed our other checks, our DFT code's and VASP's sizes differed by over a quarter at 17 of 48 sites of Ni and 12 of 44 of Ir, against 4% of all others.", "The gradients are those of the magnetic state, whose order, uneven filling of the orbitals or slight distortion can give a site a gradient or an asymmetry that the structure's symmetry forbids. Where it makes a site's atoms differ, the largest is given. An NQR line leaves out the hyperfine field of that order, which would split it.", "The remaining notes are on the crystal's structure and ground state.", "In our tests on five chlorides and bromides, the gap in r²SCAN with a U was up to 1.5 eV too narrow. We have tested no fluoride, whose gap may be several eV too narrow.", "r²SCAN+U can choose the wrong magnetic order, or give one to a crystal that really has none."], "caution": "Some of these results are doubtful; see the notes after them.", "values": {"sites": {"Ni": {"Vzz_1e21_V_per_m2": 0.29, "asymmetry": 0.58, "Vzz_axis": "towards a neighbouring F", "isotope": "61Ni", "quadrupole_coupling_size_MHz": 1.13, "highest_NQR_line_MHz": 0.593}, "Sn": {"Vzz_1e21_V_per_m2": -0.42, "asymmetry": 0.85}, "F1": {"Vzz_1e21_V_per_m2": 14.0, "asymmetry": 0.23}, "F2": {"Vzz_1e21_V_per_m2": 15.1, "asymmetry": 0.08}}}, "structure": {"cell": {"a": 9.22, "b": 5.598, "c": 5.304, "beta": 125.11}, "sites": [["Ni", "2a", 0, 0, 0], ["Sn", "2d", 0, 0.5, 0.5], ["F", "4i", 0.2523, 0, 0.1313], ["F", "8j", 0.0603, 0.2518, 0.3119]], "relaxed_in": "r²SCAN+U (U = 2.4 eV on Ni)", "starting_structure": "a calculated one from the Alexandria database"}, "ground_state": {"method": "r²SCAN+U", "program": "our DFT code", "energy_above_hull_meV_per_atom": 12, "magnetic_order": "antiferromagnetic"}, "notes_on_the_results": {"notes": ["By Löwdin's projections, Ni's d orbitals hold 8.16 electrons, and dxy + dx²−y² − (dxz + dyz)/2 − dz² is 0.00, with z along the axis of Vzz. These counts move charge from anions to cations, so they compare only between sites with like neighbours, and to about 0.03 electron. A positive imbalance makes Vzz more positive, but uneven p orbitals, which aren't counted, often outweigh it.", "Where the asymmetry is near 1, Vzz's sign and axis say little.", "The remaining notes are on the crystal's structure and ground state.", "The crystal lies 12 meV per atom above another structure of this formula, one from the Materials Project in space group R-3."]}, "run_times": {"this_property": ["Our DFT code, r²SCAN+U single point with electric field gradients (16 atoms, 192 k-points, spin-polarised): 30 s on 16 vCPUs (AMD EPYC).", "Our DFT code, r²SCAN+U single point (16 atoms, 192 k-points, spin-polarised): 43 s on 16 vCPUs (AMD EPYC).", "Together these used 19 vCPU-minutes."]}}